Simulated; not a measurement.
{"formula": "Mg3Rh2Pt", "space_group": "Cmmm", "property": "relaxed structure and formation energy", "method": {"name": "r²SCAN", "program": "our DFT code", "known_error": "On alloys and other crystals with few anions or none in our tests, it missed measured formation enthalpies by 0.05 eV per atom and volumes by 1.5% on average. Its competing phases and elements may have used any of our builds. Put on one zero, their energies agreed within 0.13 meV per atom in nine of ten, but about one magnetic run in fifty ended in another state."}, "notes": ["A learned potential took the relaxation's first steps, and DFT finished it. No distortion of lower symmetry was looked for, except any that an order of spins or orbitals brings, so the crystal may be unstable against one.", "The values with spin–orbit coupling rest on a further run, with no atom moved. All the others leave it out. In our tests on six compounds, our DFT code and VASP differed by 0.01 eV per atom on average in the coupling's effect on the formation energy.", "The hull is built from a list of measured and predicted phases of these elements, in the same method. Most of those were relaxed by a learned potential and then loosely by DFT, which in a few left the potential's cell as it was.", "In our tests the cohesive energies of 22 transition metals missed by 0.4 eV per atom on average, and a compound carries its elements' errors in proportion.", "The states at the Fermi level are averaged over about 0.1 eV.", "A label such as Mg1 counts that element's sites, in the structure's order.", "The formation energy is relative to hcp Mg, fcc Rh and fcc Pt."], "values": {"formation_energy_eV_per_atom": -0.637, "energy_above_hull_meV_per_atom": 11, "cohesive_energy_eV_per_atom": 4.25, "band_gap_eV": 0.0, "states_at_fermi_level_per_eV_per_atom": 0.38, "unenhanced_sommerfeld_coefficient_mJ_per_K2_per_mol_of_atoms": 0.89, "density_g_per_cm3": 8.79, "volume_Å3_per_atom": 14.92, "magnetic_order": "none", "formation_energy_with_spin_orbit_eV_per_atom": -0.621, "band_gap_with_spin_orbit_eV": 0.0, "states_at_fermi_level_with_spin_orbit_per_eV_per_atom": 0.38, "dimensions_of_bonding": 3, "is_polar": false, "nearest_neighbours_Å": {"Mg–Rh": 2.67, "Mg–Pt": 2.69}, "neighbours": {"Mg1": "4 Rh at 2.68 Å, 4 Pt at 2.69 Å and 6 Mg (4 at 3.11 and 2 at 3.13 Å)", "Mg2": "6 Rh (2 at 2.67 and 4 at 2.69 Å), 2 Pt at 2.71 Å and 6 Mg (2 at 3.05, 2 at 3.11 and 2 at 3.13 Å)", "Rh": "8 Mg (2 at 2.67, 2 at 2.68 and 4 at 2.69 Å), 2 Pt at 3.08 Å and 4 Rh (2 at 3.10 and 2 at 3.13 Å)", "Pt": "8 Mg (4 at 2.69 and 4 at 2.71 Å), 4 Rh at 3.08 Å and 2 Pt at 3.13 Å"}, "lowest_mixture_of_other_formulas": [{"formula": "Mg6Rh5Pt", "space_group": "Immm", "share_of_atoms": 0.5, "formation_energy_eV_per_atom": -0.557, "structure_is_from": "Alexandria"}, {"formula": "Mg2RhPt", "space_group": "Fm-3m", "share_of_atoms": 0.5, "formation_energy_eV_per_atom": -0.736, "structure_is_from": "the Materials Project"}], "energy_above_that_mixture_meV_per_atom": 9}, "structure": {"cell": {"a": 4.367, "b": 13.097, "c": 3.13}, "sites": [["Mg", "2a", 0, 0, 0], ["Mg", "4i", 0, 0.331, 0], ["Rh", "4j", 0, 0.1658, 0.5], ["Pt", "2c", 0.5, 0, 0.5]], "relaxed_in": "r²SCAN", "before_relaxation": {"source": "a calculated one from the Alexandria database", "space_group": "Cmmm", "cell": {"a": 4.411, "b": 13.231, "c": 3.154}, "sites": [["Mg", "2a", 0, 0, 0], ["Mg", "4i", 0, 0.3308, 0], ["Rh", "4j", 0, 0.1655, 0.5], ["Pt", "2c", 0.5, 0, 0.5]]}}, "notes_on_the_results": {"notes": ["The crystal lies 11 meV per atom above another structure of this formula, one built by analogy with a form of Rh₂PtZn₃, in space group P-3m1. That structure has a formation energy of −0.649 eV per atom and 14.9 Å³ per atom, and is listed with 12 atoms in its primitive cell. On its own mesh of k-points, that structure's gap is zero in r²SCAN.", "The relaxed crystal is itself among the listed phases, one from Alexandria.", "No lower state came from starting with parallel spins."]}, "run_times": {"relaxation_and_ground_state": ["The learned potential PET-MAD, first guess at the structure, which DFT may not use (6 atoms): 11 s on 4 vCPUs (AMD EPYC).", "Our DFT code, r²SCAN single point, 5 runs (6 atoms): from 6 s (336 k-points, light settings) to 15 s (972 k-points) on 4 vCPUs (AMD EPYC), summing to 54 s.", "Our DFT code, r²SCAN relaxation (6 atoms, 384 k-points, 5 steps): 17 s on 4 vCPUs (AMD EPYC).", "Our DFT code, r²SCAN single point with band energies (6 atoms, 486 k-points, bands at 375 k-points): 9 s on 16 vCPUs (AMD EPYC).", "Our DFT code, r²SCAN single point with density of states (6 atoms, 256 k-points, 2,048-point k-mesh for the density of states): 15 s on 4 vCPUs (AMD EPYC).", "Our DFT code, r²SCAN+SOC single point with density of states (6 atoms, 256 k-points, 2,048-point k-mesh for the density of states): 16 s on 16 vCPUs (AMD EPYC).", "Together these used 13 vCPU-minutes."]}}